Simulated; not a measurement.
{"material": "amorphous SiO₂/largely crystalline HfO₂ with an oxide layer of Sn", "family": "dipole layers between amorphous silica and largely crystalline hafnia", "design": {"dopant": "Sn", "codopant": null, "share": 50}, "added_cations_1e14_per_cm2": {"Sn": 7.26}, "method": "Learned potentials made this structure. NEP89 quenched the two films, and PET-MAD relaxed them, and then, with every mass set to 25 u, melted the middle of the stack at 5000 K, held it at 3200 K for 4.5 ps, cooled it to 1400 K in 9 ps and then to 100 K, and relaxed it. r²SCAN at 500 eV (PAW, Γ point, dipole correction) then relaxed it for up to 12 steps, towards 0.12 eV/Å. Atoms tagged 0 stayed where the potentials put them, and those tagged 2 moved as one body. The undoped stacks' and crystalline oxides' values were calculated beforehand in the DFT code, with the same PAW files. A threshold shift is the vacuum step of a blank, which is the same stack with a layer of HfO₂, less this stack's.", "check_against_measurements": "This method missed its check: for six elements, differences between mean shifts were 0.32 V off, where 0.25 was allowed and predicting no change gives 0.44. That supports a large change's direction, and not its size. The other quantities are unchecked. No measured shift was compared for Sn.", "limits": "There is no silicon channel, gate metal or fixed charge, and the layer was put at the interface by hand. The potentials have no explicit long-range electrostatics. PET-MAD's energies favour large dipoles more than r²SCAN's do, so it probably exaggerates differences between layers. The slab's free faces can set its gap. The melt's height is fixed by an assumed volume for each oxide, which the added thickness mostly repeats.", "note": "This is one small glass. Its step scatters from glass to glass by 0.6 to 1.2 V, depending on the layer, so only the mean of many is a prediction. A state's shares are as the DFT code divides it among the atoms, and another division would give other shares.", "zero_of_the_shifts": "The blank only adds HfO₂ to HfO₂, which should shift nothing, yet its vacuum step lies 0.26 ± 0.05 V from that of the stack with no layer, for an unknown cause. So the zero of these shifts is unsure by about that much, and those from the blank were mostly more negative than the measured ones. This layer's mean shift is negative from the blank and positive from the stack with no layer, so the calculation doesn't show which way it moves a threshold.", "threshold_shift_of_all_cells_V": {"mean": -0.005, "standard_error": 0.066, "cells": 121, "mean_from_the_stack_with_no_layer": 0.246}, "r2SCAN": {"vacuum_step_hafnia_less_silica_eV": 0.204, "slab_gap_eV": 2.635, "highest_filled_state_shares": {"Si": 0.0, "O": 0.95, "Hf": 0.05, "Sn": 0.0}, "lowest_empty_state_shares": {"Si": 0.03, "O": 0.58, "Hf": 0.03, "Sn": 0.36}, "threshold_shift_V": -0.601, "largest_force_left_eV_per_angstrom": 0.092, "dopants": {"Sn": {"effective_coordination_number": 5.04, "oxygen_bond_angstrom": 2.027, "share_of_its_oxygens_on_Si": 0.34, "share_of_its_oxygens_on_Hf": 0.59}}, "Si_O_Si_bridges": 43, "oxygens_on_one_Si": 10, "O_O_bonds": 0}, "structure_from_the_learned_potentials": {"cell_angstrom": [10.5, 10.5, 30.0], "elements": "Si O O Si Si Si Si O O Si Si O Si O O O O O O Si O O Si O O O O Si O Si O Si O O O O O O Si O O O Si O Si O Si Si O Si O Si Si O O Si O O O O O O O Si O Si O O O O O O O O O O Hf O O O O O O Hf Hf O Hf Hf Hf Hf O Hf O O Hf Hf Hf O O O O O O Hf Hf O O O O O O O Hf O O Hf O O O O O Hf O Hf O O O O O O O Hf O Hf O Hf Hf O O O Hf O Hf Hf Sn O Sn O Sn Sn Sn O Sn O O O O O O O O Sn O O O O O Sn", "tags": "111001111100101010001101100110101000101010111000011100101001101101110101111211211211111112111211211121221121112122111221211122121221121121112211111111111111111111111111", "positions_angstrom": [[9.334, 3.371, 11.731], [4.551, 5.543, 9.824], [3.558, 9.597, 12.309], [3.596, 3.694, 6.493], [5.059, 10.08, 8.313], [8.135, 5.502, 13.169], [3.515, 6.376, 10.758], [7.514, 6.95, 19.131], [2.91, 3.121, 15.254], [2.327, 8.631, 11.755], [6.963, 6.134, 8.08], [6.933, 4.547, 8.371], [9.907, 9.593, 10.934], [4.485, 0.013, 5.102], [6.54, 5.857, 13.463], [4.47, 0.942, 7.616], [4.288, 1.428, 11.89], [0.477, 1.61, 7.76], [4.698, 9.013, 7.165], [1.615, 8.083, 6.952], [5.424, 8.3, 13.877], [10.377, 5.876, 9.2], [4.222, 6.594, 6.446], [0.072, 4.298, 11.309], [8.413, 6.035, 11.638], [10.227, 4.294, 7.102], [6.672, 10.283, 8.479], [4.718, 10.46, 11.455], [4.332, 6.546, 12.167], [5.058, 1.201, 6.099], [8.261, 3.453, 10.538], [3.952, 9.093, 5.701], [9.945, 0.029, 9.604], [4.401, 7.62, 5.165], [2.312, 8.982, 5.742], [0.42, 6.954, 6.879], [3.007, 7.894, 10.452], [8.428, 6.353, 7.378], [4.478, 3.914, 9.557], [5.656, 6.439, 7.188], [0.994, 9.435, 11.313], [4.059, 3.789, 8.04], [3.562, 2.825, 12.075], [3.376, 3.357, 10.575], [7.277, 3.272, 9.306], [4.502, 2.638, 5.649], [7.608, 0.792, 7.58], [0.862, 3.185, 7.577], [8.03, 2.126, 8.452], [7.854, 7.287, 10.795], [8.594, 3.949, 13.064], [0.864, 4.892, 10.065], [9.959, 5.845, 7.618], [2.048, 3.235, 6.477], [9.073, 8.281, 10.482], [10.395, 0.1, 8.014], [7.031, 6.983, 9.445], [1.39, 3.783, 9.004], [3.802, 5.15, 5.844], [4.552, 10.053, 9.871], [6.224, 10.355, 12.006], [8.996, 0.065, 7.151], [1.358, 4.886, 14.039], [5.688, 7.093, 12.827], [0.916, 9.347, 7.752], [1.695, 3.336, 14.111], [5.783, 2.989, 9.876], [6.703, 7.864, 11.8], [6.688, 1.162, 6.264], [2.103, 5.618, 10.782], [2.917, 7.122, 7.36], [4.024, 5.954, 15.091], [3.997, 0.094, 20.897], [7.51, 9.905, 18.842], [9.566, 1.89, 19.811], [6.75, 0.309, 24.898], [0.642, 4.867, 18.61], [2.869, 0.182, 15.955], [8.68, 6.086, 23.258], [1.27, 3.888, 20.306], [4.303, 3.877, 13.02], [9.944, 4.045, 22.516], [8.306, 0.713, 16.841], [7.966, 5.062, 18.254], [1.214, 9.232, 16.444], [4.689, 7.177, 18.56], [1.848, 1.979, 16.668], [5.762, 6.43, 20.17], [0.213, 2.404, 21.382], [5.278, 5.886, 23.767], [9.126, 7.598, 21.204], [5.563, 2.386, 21.938], [6.475, 3.353, 14.626], [3.591, 9.477, 23.726], [5.987, 10.198, 20.198], [10.355, 5.931, 21.856], [7.617, 7.664, 22.551], [4.14, 2.92, 20.508], [0.732, 3.365, 17.392], [8.03, 8.873, 15.099], [6.662, 4.887, 24.741], [5.44, 8.648, 16.493], [0.382, 7.587, 23.021], [5.51, 9.928, 23.707], [2.858, 0.232, 19.183], [6.28, 8.353, 21.02], [7.424, 2.752, 22.808], [6.337, 6.022, 22.046], [3.096, 8.014, 21.2], [5.844, 0.246, 15.005], [2.002, 2.549, 22.642], [4.998, 4.439, 17.009], [2.754, 0.621, 22.47], [6.076, 7.956, 23.878], [4.83, 10.292, 18.536], [9.436, 7.637, 19.166], [3.87, 5.631, 20.399], [6.396, 0.341, 22.09], [4.636, 4.173, 22.744], [0.556, 7.413, 15.631], [3.524, 6.617, 24.269], [2.934, 4.184, 21.608], [7.164, 6.332, 16.6], [9.434, 0.406, 18.566], [8.559, 9.343, 23.169], [9.903, 0.877, 22.613], [9.646, 6.18, 17.551], [8.915, 2.473, 24.847], [9.993, 9.534, 19.965], [1.851, 5.712, 22.235], [4.471, 1.363, 23.294], [2.739, 7.163, 19.411], [6.277, 4.579, 19.326], [8.192, 1.002, 23.728], [3.235, 2.009, 18.147], [10.206, 9.357, 22.015], [8.316, 4.128, 23.942], [9.342, 5.1, 19.777], [1.59, 0.89, 20.646], [6.249, 1.798, 20.004], [2.474, 7.744, 23.025], [1.469, 9.676, 22.774], [5.114, 2.954, 18.65], [5.205, 6.618, 16.734], [6.424, 10.298, 17.122], [9.964, 1.931, 12.028], [2.078, 6.618, 14.581], [8.343, 3.568, 17.084], [7.55, 2.305, 15.833], [9.006, 7.309, 15.876], [4.239, 9.517, 15.044], [9.784, 8.781, 17.433], [7.228, 9.912, 13.629], [0.71, 6.811, 19.918], [9.172, 9.969, 12.386], [1.908, 7.63, 12.924], [9.042, 6.191, 14.269], [0.858, 0.511, 17.707], [2.089, 2.589, 12.74], [5.984, 1.832, 17.166], [0.42, 10.113, 14.878], [10.1, 0.877, 13.665], [2.211, 5.842, 17.979], [2.274, 8.934, 18.416], [2.885, 8.171, 15.601], [0.577, 2.35, 14.798], [8.204, 1.175, 14.207], [4.715, 4.037, 14.966]]}, "structure_after_r2SCAN": {"cell_angstrom": [10.5, 10.5, 30.0], "elements": "Si O O Si Si Si Si O O Si Si O Si O O O O O O Si O O Si O O O O Si O Si O Si O O O O O O Si O O O Si O Si O Si Si O Si O Si Si O O Si O O O O O O O Si O Si O O O O O O O O O O Hf O O O O O O Hf Hf O Hf Hf Hf Hf O Hf O O Hf Hf Hf O O O O O O Hf Hf O O O O O O O Hf O O Hf O O O O O Hf O Hf O O O O O O O Hf O Hf O Hf Hf O O O Hf O Hf Hf Sn O Sn O Sn Sn Sn O Sn O O O O O O O O Sn O O O O O Sn", "tags": "111001111100101010001101100110101000101010111000011100101001101101110101111211211211111112111211211121221121112122111221211122121221121121112211111111111111111111111111", "positions_angstrom": [[9.306, 3.324, 11.701], [4.527, 5.505, 9.825], [3.507, 9.567, 12.282], [3.596, 3.694, 6.493], [5.059, 10.08, 8.313], [8.094, 5.419, 13.151], [3.493, 6.347, 10.748], [7.315, 6.832, 19.056], [2.807, 3.027, 15.204], [2.288, 8.59, 11.726], [6.963, 6.134, 8.08], [6.933, 4.547, 8.371], [9.879, 9.554, 10.906], [4.485, 0.013, 5.102], [6.501, 5.789, 13.429], [4.47, 0.942, 7.616], [4.271, 1.398, 11.908], [0.477, 1.61, 7.76], [4.698, 9.013, 7.165], [1.615, 8.083, 6.952], [5.361, 8.252, 13.846], [10.366, 5.862, 9.205], [4.222, 6.594, 6.446], [0.06, 4.248, 11.311], [8.419, 6.0, 11.647], [10.227, 4.294, 7.102], [6.672, 10.283, 8.479], [4.673, 10.434, 11.439], [4.323, 6.526, 12.135], [5.058, 1.201, 6.099], [8.26, 3.483, 10.498], [3.952, 9.093, 5.701], [9.926, 0.008, 9.59], [4.401, 7.62, 5.165], [2.312, 8.982, 5.742], [0.42, 6.954, 6.879], [2.974, 7.858, 10.422], [8.428, 6.353, 7.378], [4.461, 3.882, 9.56], [5.656, 6.439, 7.188], [0.963, 9.404, 11.289], [4.059, 3.789, 8.04], [3.5, 2.778, 12.046], [3.347, 3.284, 10.536], [7.262, 3.268, 9.293], [4.502, 2.638, 5.649], [7.608, 0.792, 7.58], [0.862, 3.185, 7.577], [8.03, 2.126, 8.452], [7.857, 7.248, 10.803], [8.526, 3.861, 13.024], [0.843, 4.87, 10.073], [9.959, 5.845, 7.618], [2.048, 3.235, 6.477], [9.072, 8.23, 10.443], [10.395, 0.1, 8.014], [7.012, 6.955, 9.461], [1.39, 3.783, 9.004], [3.802, 5.15, 5.844], [4.517, 10.04, 9.852], [6.183, 10.302, 11.956], [8.996, 0.065, 7.151], [1.288, 4.813, 13.973], [5.673, 7.048, 12.814], [0.916, 9.347, 7.752], [1.613, 3.261, 14.048], [5.776, 2.97, 9.87], [6.724, 7.83, 11.825], [6.688, 1.162, 6.264], [2.086, 5.581, 10.795], [2.917, 7.122, 7.36], [3.93, 5.898, 15.013], [3.805, -0.051, 20.821], [7.334, 9.8, 18.794], [9.396, 1.769, 19.723], [6.551, 0.192, 24.821], [0.454, 4.749, 18.534], [2.754, 0.09, 15.909], [8.481, 5.968, 23.18], [1.07, 3.767, 20.23], [4.185, 3.868, 12.984], [9.745, 3.928, 22.439], [8.127, 0.613, 16.787], [7.777, 4.954, 18.195], [1.103, 9.135, 16.392], [4.5, 7.09, 18.481], [1.695, 1.888, 16.598], [5.556, 6.316, 20.097], [0.015, 2.293, 21.321], [5.079, 5.768, 23.69], [8.928, 7.483, 21.127], [5.365, 2.281, 21.877], [6.322, 3.22, 14.542], [3.392, 9.36, 23.648], [5.785, 10.082, 20.145], [10.153, 5.814, 21.786], [7.418, 7.546, 22.474], [3.924, 2.78, 20.445], [0.567, 3.265, 17.299], [7.982, 8.731, 14.946], [6.464, 4.77, 24.664], [5.348, 8.598, 16.444], [0.184, 7.469, 22.944], [5.311, 9.811, 23.63], [2.677, 0.152, 19.115], [6.089, 8.239, 20.945], [7.225, 2.635, 22.731], [6.131, 5.907, 21.96], [2.951, 7.849, 21.133], [5.744, 0.172, 14.958], [1.803, 2.431, 22.565], [4.869, 4.386, 16.953], [2.556, 0.503, 22.393], [5.877, 7.839, 23.8], [4.647, 10.221, 18.456], [9.24, 7.532, 19.101], [3.671, 5.48, 20.277], [6.197, 0.224, 22.013], [4.437, 4.055, 22.667], [0.464, 7.323, 15.585], [3.325, 6.5, 24.192], [2.733, 4.068, 21.536], [7.026, 6.252, 16.524], [9.284, 0.286, 18.495], [8.36, 9.226, 23.092], [9.704, 0.76, 22.536], [9.481, 6.071, 17.504], [8.716, 2.355, 24.77], [9.812, 9.422, 19.893], [1.652, 5.594, 22.158], [4.272, 1.246, 23.217], [2.542, 7.047, 19.331], [6.104, 4.463, 19.28], [7.994, 0.884, 23.651], [3.06, 1.929, 18.073], [10.007, 9.241, 21.951], [8.118, 4.011, 23.865], [9.146, 4.983, 19.713], [1.406, 0.783, 20.573], [6.049, 1.691, 19.939], [2.275, 7.627, 22.948], [1.27, 9.558, 22.696], [4.92, 2.866, 18.611], [5.076, 6.574, 16.667], [6.244, 10.267, 17.112], [9.904, 1.869, 11.972], [1.984, 6.543, 14.535], [8.206, 3.498, 16.984], [7.404, 2.216, 15.774], [8.899, 7.213, 15.838], [4.137, 9.449, 14.992], [9.632, 8.672, 17.354], [7.14, 9.839, 13.594], [0.517, 6.704, 19.837], [9.117, 9.917, 12.332], [1.873, 7.58, 12.885], [9.001, 6.032, 14.29], [0.699, 0.416, 17.626], [2.025, 2.503, 12.685], [5.824, 1.779, 17.111], [0.339, 10.048, 14.819], [10.005, 0.809, 13.614], [2.021, 5.724, 17.899], [2.106, 8.843, 18.356], [2.796, 8.091, 15.574], [0.474, 2.291, 14.715], [8.113, 1.094, 14.163], [4.602, 3.975, 14.935]]}, "run_times": ["melt and quench of 2 cells with the learned potential PET-MAD, 64 runs (168 atoms): 2,210 to 6,397 s each on 4 vCPUs (AMD EPYC, Intel Xeon).", "r²SCAN relaxation, 126 runs (168 atoms): 108 to 1,826 s each on 16 vCPUs (AMD EPYC, Intel Xeon).", "HSE06 single point, 4 runs (168 atoms): 455 to 894 s each on 16 vCPUs (AMD EPYC, Intel Xeon)."]}